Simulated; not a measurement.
{"formula": "PtTiSe4", "space_group": "P2/m", "property": "refractive index and optical absorption", "method": {"name": "r²SCAN+rVV10 by independent particles, moved to HSE06's gap, without excitons, local fields, phonons or spin–orbit coupling", "program": "dft", "known_error": "In our tests on 54 crystals with direct gaps over 1.2 eV, it missed the refractive index measured below the gap by 3% on average, while Abbe numbers were about a quarter too high, and absorption near the edge was often only half the measured."}, "notes": ["The onsets share the error of HSE06's gap. In our tests on nine compounds of Pd, Pt or Ir without moments, none an oxide, fluoride or chloride, HSE06 missed the measured gap by 0.3 eV on average, either way."], "caution": "Some of these results are doubtful; see the notes after them.", "structure": {"cell": {"a": 6.111, "b": 3.64, "c": 5.97, "beta": 91.2}, "sites": [["Pt", "1a", 0, 0, 0], ["Ti", "1e", 0.5, 0.5, 0], ["Se", "2m", 0.3298, 0, 0.7473], ["Se", "2n", 0.1617, 0.5, 0.2431]], "relaxed_in": "r²SCAN+rVV10", "starting_structure": "a calculated one from the Alexandria database"}, "values": {"refractive_index_at_long_wavelengths": 4.56, "electronic_permittivity": 20.7, "refractive_index_at_589_nm": 3.56, "refractive_index_at_589_nm_by_polarisation": {"at 35° from a": 3.03, "along b": 3.74, "at 34° from c": 3.9}, "birefringence_at_long_wavelengths": 1.451, "birefringence_at_589_nm": 0.878, "abbe_number": null, "onset_of_direct_absorption_at_1_per_μm_eV": 0.77, "onset_above_band_gap_eV": 0.31, "onset_of_direct_absorption_at_10_per_μm_eV": 0.92, "direct_absorption_at_589_nm_per_μm": 22, "efficiency_of_an_ideal_solar_cell_0.5_μm_thick_by_direct_absorption_percent": 10.7}, "ground_state": {"method": "r²SCAN+rVV10", "program": "dft", "energy_above_hull_meV_per_atom": 77, "magnetic_order": "none"}, "notes_on_the_results": {"notes": ["Every transition is moved up by 0.36 eV, which makes the least direct gap 0.63 eV, as in HSE06. The band gap in HSE06 is 0.46 eV, and without phonons nothing is absorbed between the two.", "The transition across r²SCAN+rVV10's least direct gap, at Γ, is weak: its Kane energy 2|p|²/m is 0.09 eV, as a mean over polarisations. The first transition at that point whose mean Kane energy is 1 eV or more lies 0.23 eV higher.", "Some polarisation reaches 1 per μm at 0.74 eV, and at 0.83 eV all of them do, a spread of 0.09 eV. The first polarisation lies along b and the last at 41° from a, 90° apart.", "Up to 8 eV, the mean ε₂, smoothed by 0.1 eV, has peaks of 28 at 1.1 eV and 15 at 2.9 eV.", "Light of 589 nm lies above the direct gap, so the index there is the real part of a complex one, which we haven't tested and which can change fast with the wavelength. The mean index rises by 0.6560 from 656 to 486 nm, for an Abbe number of 3.9, which doesn't count, since the crystal absorbs at or near those wavelengths.", "Sunlight (AM1.5G) offers 66.8 mA/cm² above the band gap of 0.46 eV, of which a film 500 nm thick on a mirror, with no reflection at its front, absorbs 57.4 by direct transitions. With only the radiative loss of a perfect absorber with that gap, a film's efficiency would be 10.7%. That is as uncertain as the absorption near the edge.", "The shift exceeds the gap that it corrects, so the strength of the absorption near the edge is uncertain. Local fields would lower the index and the absorption most for light polarised perpendicular to its layers. In our tests on four layered semiconductors, that index less the one within the layers was 0.2 to 0.6 too high, so a large birefringence may be half the real one, and a small one many times too small or of the wrong sign. If p, d or f levels of Pt form a band edge, spin–orbit coupling mixes them, which can brighten a weak or forbidden transition, though not one that parity forbids, and can shrink the spread between polarisations.", "Spin–orbit coupling, which is left out, narrows the least direct gap by 0.12 eV, and may move the onsets by as much.", "The remaining notes are on the crystal's structure and ground state.", "In r²SCAN+rVV10, a gap as narrow as this crystal's is often half the real one, or less.", "Spin–orbit coupling takes the ground state's density of states at the Fermi level from 0.00 to 0.04 per eV per atom."]}, "run_times": {"this_property": ["HSE06 single point with band energies, 2 runs (6 atoms, 128 k-points): 20 s (bands at 4 k-points) and 22 s (bands at 5 k-points) on 16 vCPUs (AMD EPYC).", "HSE06 single point (6 atoms, 128 k-points): 16 s on 16 vCPUs (AMD EPYC).", "r²SCAN+rVV10 single point with independent-particle optics (6 atoms, 240 k-points, 120-point k-mesh for the optics, 83 bands, k·p interpolation between the k-points): 42 s on 4 vCPUs (Intel Xeon).", "r²SCAN+rVV10 single point with independent-particle optics (6 atoms, 240 k-points, 1 k-point for the optics, 19 empty bands): 42 s on 4 vCPUs (Intel Xeon).", "Together these used 21 vCPU-minutes."]}}